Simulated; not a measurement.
{"formula": "Tb2Hf2O5S2", "space_group": "I4/mmm", "property": "refractive index and optical absorption", "method": {"name": "r²SCAN by independent particles, moved to HSE06's gap, without excitons, local fields, phonons or spin–orbit coupling", "program": "our DFT code", "known_error": "We have no test with 4f electrons held in the core, and in our tests on 54 other crystals with direct gaps over 1.2 eV, it missed the refractive index measured below the gap by 3% on average."}, "notes": ["The 4f electrons of Tb are held in the core, so every transition from or to them is missing, and the real crystal can absorb light below these onsets.", "The onsets share the error of HSE06's gap. In our tests on six semiconductors with 4f electrons in the core, HSE06's gap was narrower than the measured one, mostly an edge of absorption, by 0.35 eV on average and by up to 0.6.", "Coordinates of k are in the reciprocal axes of the conventional cell.", "The remaining notes are on the crystal's structure and ground state.", "Tb is calculated as trivalent, with its 4f electrons held in the core, so their moment and levels are left out. Its PAW file is pslibrary's, regenerated with an added f projector that was set by agreement with VASP.", "Tb's filled 4f level can really lie above the anions' bands, and narrow the gap greatly.", "The gap in r²SCAN is usually too narrow, unless a real 4f level lies inside it.", "The ground state's values with spin–orbit coupling are our DFT code's without it, plus the changes that VASP finds in r²SCAN, since our DFT code can't add it with our PAW files that hold 4f electrons in the core."], "caution": "Some of these results are doubtful; see the notes after them.", "structure": {"cell": {"a": 3.916, "c": 23.662}, "sites": [["Tb", "4e", 0, 0, 0.3281], ["Hf", "4e", 0, 0, 0.0821], ["O", "2a", 0, 0, 0], ["O", "8g", 0, 0.5, 0.1069], ["S", "4e", 0, 0, 0.2072]], "relaxed_in": "r²SCAN", "starting_structure": "a calculated one from the Alexandria database"}, "values": {"refractive_index_at_long_wavelengths": 2.18, "electronic_permittivity": 4.77, "refractive_index_at_589_nm": 2.25, "birefringence_at_long_wavelengths": 0.0, "birefringence_at_589_nm": 0.006, "abbe_number": 25, "onset_of_direct_absorption_at_1_per_μm_eV": 3.72, "onset_above_band_gap_eV": 0.22, "onset_of_direct_absorption_at_10_per_μm_eV": 4.87, "direct_absorption_at_589_nm_per_μm": 0, "efficiency_of_an_ideal_solar_cell_0.5_μm_thick_by_direct_absorption_percent": 0.4}, "ground_state": {"method": "r²SCAN", "program": "our DFT code", "energy_above_hull_meV_per_atom": 11, "magnetic_order_without_4f_moments": "none"}, "notes_on_the_results": {"notes": ["Every transition is moved up by 0.54 eV, which makes the least direct gap 3.50 eV, as in HSE06. That is also its band gap.", "The transition across r²SCAN's least direct gap, at the zone-boundary point k = (0, 0, 1), is forbidden or nearly so: its Kane energy 2|p|²/m is under 0.01 eV. The first transition at that point whose mean Kane energy is 1 eV or more lies 0.24 eV higher.", "Some polarisation reaches 1 per μm at 3.70 eV, and at 4.60 eV all of them do, a spread of 0.89 eV. By axis, it is first reached at 3.70 eV across c and 4.60 eV along c.", "Up to 11 eV, the mean ε₂, smoothed by 0.1 eV, has a peak of 9.5 at 6.6 eV.", "Spin–orbit coupling, which is left out, narrows the least direct gap by an estimated 0.08 eV, and may move the onsets by as much."]}, "run_times": {"this_property": ["Our DFT code, HSE06 single point with band energies (11 atoms, 49 k-points, bands at 1 k-point): 78 s on 16 vCPUs (Intel Xeon).", "Our DFT code, r²SCAN single point with independent-particle optics (11 atoms, 100 k-points, 50-point k-mesh for the optics, 116 bands, k·p interpolation between the k-points): 1.8 min on 4 vCPUs (Intel Xeon).", "Our DFT code, r²SCAN single point with independent-particle optics (11 atoms, 100 k-points, 1 k-point for the optics, 39 empty bands): 19 s on 4 vCPUs (Intel Xeon).", "Together these used 29 vCPU-minutes."]}}